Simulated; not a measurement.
{"formula": "MnFe2Br8", "space_group": "C2/m", "property": "effective masses", "method": {"name": "r²SCAN+U+rVV10 without spin–orbit coupling or phonons, as the bare bands' conductivity masses, averaged over each edge's carriers at 300 K", "program": "The DFT code and BoltzTraP2 26.3.1"}, "notes": ["A carrier's mass is the harmonic mean over directions.", "The distance to the next band is the least at one k-point, among the states within 0.1 eV of the edge.", "The moments are held in their order, which a real crystal may have lost at 300 K. Another order, even of nearly the same energy, can halve or double a heavy mass.", "Values are capped at 50 mₑ. A heavier mass is only rough, and the interpolation's noise can make it far too light.", "These masses can depend strongly on the U, and with the same U two codes differed by a quarter in one of our tests. Real carriers in such a crystal may hop as small polarons, which are left out.", "The remaining notes are on the crystal's structure and ground state.", "In our tests on five chlorides and bromides, the gap in r²SCAN with a U was up to 1.5 eV too narrow.", "r²SCAN+U+rVV10 can choose the wrong magnetic order, or give one to a crystal that really has none."], "caution": "Some of these results are doubtful; see the notes after them.", "structure": {"cell": {"a": 13.365, "b": 7.874, "c": 6.321, "beta": 92.72}, "sites": [["Mn", "2a", 0, 0, 0], ["Fe", "4i", 0.1743, 0, 0.6241], ["Br", "4i", 0.1705, 0, 0.249], ["Br", "4i", 0.3396, 0, 0.7401], ["Br", "8j", 0.0843, 0.2352, 0.7593]], "relaxed_in": "r²SCAN+U+rVV10 (U = 1.7 eV on Mn and 2.5 eV on Fe)", "starting_structure": "a calculated one, made by putting other elements into a structure from the Materials Project or the Crystallography Open Database and relaxing it with the learned potential PET-OMat"}, "values": {"electron_mass_mₑ": 18, "electron_masses_by_direction_mₑ": {"along b": 9.5, "along c": 19, "normal to the bc plane": "over 50"}, "electron_density_of_states_mass_mₑ": 9.3, "effective_density_of_conduction_states_at_300_K_per_cm3": 7.1e+20, "distance_to_the_next_conduction_band_of_its_spin_eV": 0.0, "hole_mass_mₑ": 46, "hole_masses_by_direction_mₑ": {"along [10−1]": 27, "along b": 49, "at 23° from the normal to the ab plane": "over 50"}, "hole_density_of_states_mass_mₑ": 12, "effective_density_of_valence_states_at_300_K_per_cm3": 1.1e+21, "distance_to_the_next_valence_band_of_its_spin_eV": 0.12}, "ground_state": {"method": "r²SCAN+U+rVV10", "program": "dft", "energy_above_hull_meV_per_atom": 43, "magnetic_order": "antiferromagnetic"}, "notes_on_the_results": {"notes": ["Electrons: 9.52 mₑ along b, 18.7 along c and 97 normal to the bc plane, with a harmonic mean of 17.8. Their density-of-states mass, with all bands and valleys, is 9.29 mₑ. At the edge's own wavevector, the next band of its spin lies 0.06 eV higher. Among the states within 0.1 eV of the edge, that vertical distance falls to zero.", "Holes: 26.7 mₑ along [10−1], 48.7 along b and 140 at 23° from the normal to the ab plane, with a harmonic mean of 46.2. Their density-of-states mass, with all bands and valleys, is 12.4 mₑ. At the edge's own wavevector, the next band of its spin lies 0.23 eV lower. Among the states within 0.1 eV of the edge, that vertical distance falls to about 0.12 eV.", "The magnetic cell is twice as large as the crystal's primitive cell. That folds the bands, so the next band can be the same one, brought from another wavevector."], "on_the_method": {"known_error": "We have no test on magnets or on bands as narrow as its electrons' and holes', whose masses depend strongly on the functional and the U, and whose real carriers often hop as small polarons."}}, "run_times": {"this_property": ["r²SCAN+U+rVV10 single point with band energies, 4 runs (22 atoms, 72 k-points, spin-polarised): from 19 s (bands at 28 k-points) to 2.8 min (bands at 320 k-points) on 16 vCPUs (AMD EPYC), summing to 5.1 min.", "BoltzTraP2, band interpolation and Boltzmann transport (22 atoms, 36 bands, 165 irreducible k-points): 12 s on 4 vCPUs (Intel Xeon).", "Together these used 83 vCPU-minutes."]}}